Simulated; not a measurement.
{"formula": "RbAgS3", "space_group": "C2/c", "property": "effective masses", "method": {"name": "r²SCAN+rVV10 without spin–orbit coupling or phonons, as the bare bands' conductivity masses, averaged over each edge's carriers at 300 K", "program": "The DFT code and BoltzTraP2 26.3.1", "known_error": "In our tests against HSE06 with spin–orbit coupling, r²SCAN's mean masses were 8% off for the electrons of 12 semiconductors and 13% off for the holes of nine, which were mostly too light."}, "notes": ["A carrier's mass is the harmonic mean over directions.", "The distance to the next band is the least at one k-point, among the states within 0.1 eV of the edge.", "Coordinates of k are in the reciprocal axes of the conventional cell.", "The remaining notes are on the crystal's structure and ground state.", "r²SCAN+rVV10 puts Cu's and Ag's filled d levels too high, so such a compound's gap is typically 0.6 to 1.1 eV too narrow, and can close."], "structure": {"cell": {"a": 6.164, "b": 11.961, "c": 7.408, "beta": 108.46}, "sites": [["Rb", "4e", 0, 0.1603, 0.25], ["Ag", "4e", 0, 0.4501, 0.25], ["S", "4e", 0, 0.8143, 0.25], ["S", "8f", 0.2531, 0.0837, 0.9341]], "relaxed_in": "r²SCAN+rVV10", "starting_structure": "a calculated one from the Alexandria database"}, "values": {"electron_mass_mₑ": 0.48, "electron_masses_by_direction_mₑ": {"along [101]": 0.3, "along b": 0.54, "at 12° from [10−1]": 1.0}, "electron_density_of_states_mass_mₑ": 0.51, "effective_density_of_conduction_states_at_300_K_per_cm3": 9.1e+18, "conduction_bottom_at": "zone-boundary point k = (0, 1, 0)", "distance_to_the_next_conduction_band_eV": 0.73, "hole_mass_mₑ": 2.0, "hole_masses_by_direction_mₑ": {"at 19° from the normal to the bc plane": 0.85, "at 19° from c": 3.4, "along b": 24}, "hole_density_of_states_mass_mₑ": 4.6, "effective_density_of_valence_states_at_300_K_per_cm3": 2.5e+20, "valence_top_at": "near k = (0.51, 0, 0.04)", "distance_to_the_next_valence_band_eV": 0.48}, "ground_state": {"method": "r²SCAN+rVV10", "program": "dft", "energy_above_hull_meV_per_atom": 57, "magnetic_order": "none"}, "run_times": {"this_property": ["r²SCAN+rVV10 single point with band energies, 5 runs (10 atoms, 36 k-points): from 7 s (bands at 264 k-points) to 19 s (bands at 320 k-points) on 16 vCPUs (Intel Xeon), summing to 66 s.", "r²SCAN+rVV10 single point with band energies, 2 runs (10 atoms, 36 k-points): 9 s (bands at 1 k-point) and 20 s (bands at 18 k-points) on 4 vCPUs (Intel Xeon).", "BoltzTraP2, band interpolation and Boltzmann transport (10 atoms, 4 bands, 617 irreducible k-points): 16 s on 4 vCPUs (AMD EPYC).", "Together these used 21 vCPU-minutes."]}}